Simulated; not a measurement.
{"formula": "Bi2CuSnS5", "space_group": "Cmc2_1", "property": "orbital make-up of the electronic states", "method": {"name": "r²SCAN, with Löwdin's projections of the states", "program": "our DFT code", "known_error": "In our tests on 61 crystals, our DFT code and VASP agreed within 0.05 eV on a centre and 1 point on a share nine times in ten, but another choice of orbitals often changes a share by 10 to 60% of itself, and typically moves a centre by 0.1 eV, or by 0.3 for an early metal's d and 0.7 for a metal's p."}, "notes": ["Our DFT code projects the states on free atoms' orbitals, made orthogonal by Löwdin's method, and our own script averages over energy, so counts and shares are approximate.", "A shell's centre is the mean energy of the middle 80% of its filled states, over all its element's atoms, and its marks are the means around their 10% and 90% points. Its count includes its share of the bonds, so a formally empty shell has one too.", "Energies are from the Fermi level, and states are counted down to −12 eV, or −17 for Bi 6s, Bi 6p, Sn 5s, Sn 5p and S 3p. A shell may have gaps between its marks, so its centre is a mean and needn't be a level. Weight in a distant band can pull a mark far out, and the centre too.", "Densities of states are of both spins, and are converged to about 5%, except beside narrow peaks and in dips. Those at the Fermi level are averaged over about 0.1 eV, so beside a steep edge they take in its tail.", "The rest of the states lies in shells that aren't named, such as most elements' outer s, or in no orbital, as between the atoms. Most metals' empty p shells aren't projected on, so their neighbours' counts and shares take in part of that weight.", "These states are calculated without spin–orbit coupling, which would split Bi 6p and Sn 5p."], "structure": {"cell": {"a": 3.896, "b": 17.137, "c": 12.435}, "sites": [["Bi", "4a", 0, 0.0983, 0], ["Bi", "4a", 0, 0.1422, 0.432], ["Cu", "4a", 0, 0.4973, 0.733], ["Sn", "4a", 0, 0.2024, 0.7353], ["S", "4a", 0, 0.0514, 0.795], ["S", "4a", 0, 0.2901, 0.0914], ["S", "4a", 0, 0.2931, 0.3921], ["S", "4a", 0, 0.366, 0.7792], ["S", "4a", 0, 0.4962, 0.0475]], "relaxed_in": "r²SCAN", "starting_structure": "a calculated one from the Alexandria database"}, "values": {"filled_shells": {"Bi 6s": {"electrons_per_atom": 1.9, "centre_eV": -11.13, "lower_mark_eV": -14.7, "upper_mark_eV": -5.0}, "Bi 6p": {"electrons_per_atom": 2.2, "centre_eV": null, "lower_mark_eV": null, "upper_mark_eV": -1.9}, "Cu 3d": {"electrons_per_atom": 9.7, "centre_eV": -2.17, "lower_mark_eV": -4.0, "upper_mark_eV": -1.0}, "Sn 5s": {"electrons_per_atom": 1.6, "centre_eV": -6.55, "lower_mark_eV": -11.9, "upper_mark_eV": -0.3}, "Sn 5p": {"electrons_per_atom": 1.8, "centre_eV": null, "lower_mark_eV": null, "upper_mark_eV": -2.4}, "S 3p": {"electrons_per_atom": 4.7, "centre_eV": -3.59, "lower_mark_eV": -6.2, "upper_mark_eV": -1.4}}, "states_at_the_fermi_level_per_eV_per_atom": 0.34, "mean_states_per_eV_per_atom_in_ranges_from_the_fermi_level": {"−1.5 to 0 eV": 0.47, "−0.3 to 0 eV": 0.34, "0 to 0.3 eV": 0.27, "0 to 1.5 eV": 0.22}, "shares_at_the_fermi_level_percent": {"S 3p": 52, "Sn 5s": 24, "Bi 6p": 8, "Cu 3d": 7, "Sn 5p": 2, "Bi 6s": 1, "the rest": 6}, "states_at_the_fermi_level_per_eV_per_atom_of_its_element": {"Bi 6s": 0.013, "Bi 6p": 0.13, "Cu 3d": 0.2, "Sn 5s": 0.73, "Sn 5p": 0.063, "S 3p": 0.31}}, "ground_state": {"method": "r²SCAN", "program": "our DFT code", "energy_above_hull_meV_per_atom": 69, "magnetic_order": "none"}, "notes_on_the_results": {"notes": ["Part of Bi 6p lies far down, among the s bands, which pull its lower mark down to −12.5 eV, and can pull its centre too, which comes out at −5.02 eV, so neither is given as a value.", "Part of Sn 5p lies far down, among the s bands, which pull its lower mark down to −14.0 eV, and can pull its centre too, which comes out at −6.14 eV, so neither is given as a value.", "Within 1.5 eV of the Fermi level the density of states, per eV and atom and averaged over about 0.1 eV, is highest (1.13) at −1.10 eV. It stays above half of that from −2.38 to −0.93 eV, which reaches beyond those 1.5 eV. Within 1.5 eV of the Fermi level it is lowest (0.003) at +0.70 eV."]}, "run_times": {"this_property": ["Our DFT code, r²SCAN single point with density of states (18 atoms, 243 k-points, 1,734-point k-mesh for the density of states): 3.3 min on 16 vCPUs (AMD EPYC)."]}}